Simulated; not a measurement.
{"material": "La(111) on TaB(111) (CrB structure)", "family": "metal films on borides", "design": {"metal": "La(111)", "substrate": "TaB(111)"}, "interface": "La(111) on TaB(111) (CrB structure)", "metal_structure": "fcc", "model": "A clean film on a clean face, at 0 K. It is strained to a common cell with at least six of its atoms to a layer, and never to a smaller one or a multiple of that, even where the two lattices match, so it usually meets the face at many different sites. The work of adhesion is the work to part them, or twice the metal's surface energy if that is less. The contact angle follows from it by the Young–Dupré equation.", "method": "r²SCAN+rVV10 with PAW at 450 eV, in the DFT code. The learned potential PET-MAD searched for the face's reconstruction and the film's placing, and DFT relaxed the lowest that it found, with the ceramic's lower half held and the film's outer layers rigid. There is no dipole correction. Each material's crystal and surface energy, and an insulator's band edges, were calculated once beforehand, and aren't among this design's timed runs.", "check_against_measurements": {"summary": "The work of adhesion was compared with published wetting, mostly read at second hand (Samsonov 1973, Passerone 2006 and 2007, and others). Nearly all is of liquid drops, whose works were divided by 0.78, the median ratio of the liquids' measured tensions to the calculated surface energies. On 18 pairs, changes were 1.21 J/m² off, against 1.36 for predicting none. All 18 were calculated to wet fully, though 13 were measured at over 90°, perhaps on oxidised faces. Each value is then twice the metal's surface energy, whatever the substrate. With one disputed pair, Cu on TiB₂, the method is no better than predicting no change. The height is unchecked. Those pairs are all on TiB₂, ZrB₂ and HfB₂, so the other borides are unchecked, as are films of Sb, Bi and compounds.", "properties": {"work of adhesion": {"bar": "missed, with an error in a change of 1.21 J/m² where at most 0.45 was allowed, and 55% of signs right where 80% were needed", "least_change_taken_as_resolved": "1.3 J/m²"}}}, "caution": "Some of these results are doubtful; see the notes after them.", "work_of_adhesion_J_per_m2": 1.7, "work_to_part_J_per_m2": 3.06, "work_to_part_before_sides_relax_J_per_m2": 3.51, "work_to_part_by_PET_MAD_J_per_m2": 2.95, "contact_angle_degrees": 0, "metal_surface_energy_J_per_m2": 0.85, "ceramic_surface_energy_mean_of_both_faces_J_per_m2": 3.65, "first_layer_above_highest_ceramic_atom_angstrom": 2.31, "first_layer_to_nearest_ceramic_atom": {"La–B": {"least_angstrom": 2.57, "mean_angstrom": 2.79}, "La–Ta": {"least_angstrom": 2.94, "mean_angstrom": 3.22}}, "in_the_top_angstrom_of_a_cell_of_the_bare_face": "2 B and 2 Ta", "area_angstrom2": 101.7, "film_principal_strains": [0.0126, -0.0578], "angle_as_laid_between_film_shortest_in_plane_bond_and_face_shortest_repeat_degrees": 23.6, "k_mesh": [3, 3, 1], "crystals": ["TaB is indexed in Cmcm, with a = 3.272 Å, b = 8.666 Å, c = 3.150 Å, as DFT relaxed it. It started from the Crystallography Open Database's entry 2310099, which PET-MAD relaxed first."], "structure_relaxed_by_PET_MAD": {"cell_angstrom": [[-8.108, 4.393, 0.0], [-6.943, -8.785, 0.0], [0.0, 0.0, 29.879]], "elements": ["B", "B", "B", "B", "B", "Ta", "Ta", "Ta", "Ta", "Ta", "Ta", "Ta", "Ta", "Ta", "Ta", "B", "B", "B", "B", "B", "B", "B", "B", "B", "B", "Ta", "Ta", "Ta", "Ta", "Ta", "Ta", "Ta", "Ta", "Ta", "Ta", "B", "B", "B", "B", "B", "B", "B", "B", "B", "B", "Ta", "Ta", "Ta", "Ta", "Ta", "Ta", "Ta", "Ta", "Ta", "Ta", "B", "B", "B", "B", "B", "B", "B", "B", "B", "B", "Ta", "Ta", "Ta", "Ta", "Ta", "Ta", "Ta", "Ta", "Ta", "Ta", "B", "B", "B", "B", "B", "La", "La", "La", "La", "La", "La", "La", "La", "La", "La", "La", "La", "La", "La", "La", "La", "La", "La", "La", "La", "La", "La", "La", "La", "La", "La", "La", "La", "La", "La", "La", "La", "La", "La", "La", "La"], "positions_angstrom": [[-9.2, -0.462, 5.5], [-5.724, -4.854, 5.5], [-10.356, -4.854, 5.5], [-8.044, 3.931, 5.5], [-4.569, -0.462, 5.5], [-5.772, -2.515, 5.654], [-10.404, -2.515, 5.654], [-6.928, -6.908, 5.654], [-4.616, 1.878, 5.654], [-9.248, 1.878, 5.654], [-8.069, -4.24, 6.122], [-12.701, -4.24, 6.122], [-2.282, 0.153, 6.122], [-6.914, 0.153, 6.122], [-3.438, -4.24, 6.122], [-8.163, -1.862, 6.036], [-12.795, -1.862, 6.036], [-9.319, -6.254, 6.036], [-7.007, 2.531, 6.036], [-3.531, -1.862, 6.036], [-9.178, -2.756, 7.627], [-5.702, -7.149, 7.627], [-3.39, 1.636, 7.627], [-8.022, 1.636, 7.627], [-4.546, -2.756, 7.627], [-9.282, -0.377, 7.821], [-5.806, -4.769, 7.821], [-10.438, -4.769, 7.821], [-8.126, 4.016, 7.821], [-4.65, -0.377, 7.821], [-6.927, -2.131, 8.265], [-11.559, -2.131, 8.265], [-8.083, -6.524, 8.265], [-5.771, 2.262, 8.265], [-2.296, -2.131, 8.265], [-8.198, -4.145, 8.452], [-12.829, -4.145, 8.452], [-2.41, 0.248, 8.452], [-7.042, 0.248, 8.452], [-3.566, -4.145, 8.452], [-8.018, -0.634, 9.846], [-4.543, -5.029, 9.849], [-9.173, -5.03, 9.867], [-13.803, -5.03, 9.866], [-3.379, -0.641, 9.834], [-9.284, -2.652, 10.025], [-5.803, -7.048, 10.029], [-3.481, 1.739, 10.018], [-8.126, 1.738, 10.035], [-4.647, -2.656, 10.023], [-6.932, -4.408, 10.459], [-11.552, -4.401, 10.456], [-1.128, -0.021, 10.463], [-5.763, -0.009, 10.406], [-10.408, 0.001, 10.472], [-7.042, -2.026, 10.642], [-11.67, -2.016, 10.653], [-8.187, -6.424, 10.661], [-5.882, 2.372, 10.639], [-2.397, -2.032, 10.659], [-8.021, -2.909, 12.086], [-12.631, -2.896, 12.086], [-9.155, -7.327, 12.092], [-6.84, 1.472, 12.088], [-3.396, -2.897, 12.115], [-8.138, -0.534, 12.203], [-4.688, -4.925, 12.204], [-9.267, -4.957, 12.262], [-13.876, -4.952, 12.254], [-3.509, -0.549, 12.16], [-5.799, -2.28, 12.596], [-10.387, -2.289, 12.606], [-6.922, -6.72, 12.637], [-4.606, 2.103, 12.592], [-9.258, 2.097, 12.682], [-7.014, -4.28, 12.779], [-11.612, -4.266, 12.768], [-1.168, 0.067, 12.774], [-5.811, 0.08, 12.636], [-10.528, 0.115, 12.832], [-12.38, -2.35, 14.904], [-16.228, 1.742, 14.884], [-12.036, 1.805, 14.952], [-15.107, -4.947, 15.487], [-19.159, -0.607, 15.392], [-15.053, -0.898, 15.438], [-16.409, -8.697, 15.497], [-21.514, -3.535, 14.962], [-17.581, -3.334, 14.89], [-12.834, -0.384, 18.082], [-9.671, -1.392, 18.294], [-14.495, 2.784, 18.056], [-15.27, -3.347, 18.352], [-12.199, -4.277, 18.262], [-16.633, -0.359, 18.337], [-17.666, -6.453, 18.221], [-14.073, -7.205, 18.387], [-18.683, -3.458, 18.017], [-14.942, 0.915, 21.359], [-11.468, 0.427, 21.359], [-7.994, -0.061, 21.359], [-17.257, -2.014, 21.359], [-13.783, -2.502, 21.359], [-10.309, -2.99, 21.359], [-19.571, -4.942, 21.359], [-16.097, -5.43, 21.359], [-12.623, -5.918, 21.359], [-11.853, -1.688, 24.379], [-16.487, 2.216, 24.379], [-13.013, 1.728, 24.379], [-14.168, -4.617, 24.379], [-18.801, -0.712, 24.379], [-15.327, -1.2, 24.379], [-16.482, -7.545, 24.379], [-21.116, -3.641, 24.379], [-17.642, -4.129, 24.379]]}, "structure_relaxed_by_DFT": {"cell_angstrom": [[-8.108, 4.393, 0.0], [-6.943, -8.785, 0.0], [0.0, 0.0, 29.879]], "elements": ["B", "B", "B", "B", "B", "Ta", "Ta", "Ta", "Ta", "Ta", "Ta", "Ta", "Ta", "Ta", "Ta", "B", "B", "B", "B", "B", "B", "B", "B", "B", "B", "Ta", "Ta", "Ta", "Ta", "Ta", "Ta", "Ta", "Ta", "Ta", "Ta", "B", "B", "B", "B", "B", "B", "B", "B", "B", "B", "Ta", "Ta", "Ta", "Ta", "Ta", "Ta", "Ta", "Ta", "Ta", "Ta", "B", "B", "B", "B", "B", "B", "B", "B", "B", "B", "Ta", "Ta", "Ta", "Ta", "Ta", "Ta", "Ta", "Ta", "Ta", "Ta", "B", "B", "B", "B", "B", "La", "La", "La", "La", "La", "La", "La", "La", "La", "La", "La", "La", "La", "La", "La", "La", "La", "La", "La", "La", "La", "La", "La", "La", "La", "La", "La", "La", "La", "La", "La", "La", "La", "La", "La", "La"], "positions_angstrom": [[-9.2, -0.462, 5.5], [-5.724, -4.854, 5.5], [-10.356, -4.854, 5.5], [-8.044, 3.931, 5.5], [-4.569, -0.462, 5.5], [-5.772, -2.515, 5.654], [-10.404, -2.515, 5.654], [-6.928, -6.908, 5.654], [-4.616, 1.878, 5.654], [-9.248, 1.878, 5.654], [-8.069, -4.24, 6.122], [-12.701, -4.24, 6.122], [-2.282, 0.153, 6.122], [-6.914, 0.153, 6.122], [-3.438, -4.24, 6.122], [-8.163, -1.862, 6.036], [-12.795, -1.862, 6.036], [-9.319, -6.254, 6.036], [-7.007, 2.531, 6.036], [-3.531, -1.862, 6.036], [-9.178, -2.756, 7.627], [-5.702, -7.149, 7.627], [-3.39, 1.636, 7.627], [-8.022, 1.636, 7.627], [-4.546, -2.756, 7.627], [-9.282, -0.377, 7.821], [-5.806, -4.769, 7.821], [-10.438, -4.769, 7.821], [-8.126, 4.016, 7.821], [-4.65, -0.377, 7.821], [-6.927, -2.131, 8.265], [-11.559, -2.131, 8.265], [-8.083, -6.524, 8.265], [-5.771, 2.262, 8.265], [-2.296, -2.131, 8.265], [-8.198, -4.145, 8.452], [-12.829, -4.145, 8.452], [-2.41, 0.248, 8.452], [-7.042, 0.248, 8.452], [-3.566, -4.145, 8.452], [-8.026, -0.637, 9.841], [-4.548, -5.032, 9.838], [-9.182, -5.032, 9.86], [-13.805, -5.035, 9.854], [-3.386, -0.642, 9.826], [-9.299, -2.652, 10.027], [-5.82, -7.045, 10.029], [-3.501, 1.74, 10.022], [-8.139, 1.738, 10.038], [-4.665, -2.654, 10.025], [-6.942, -4.399, 10.461], [-11.56, -4.394, 10.452], [-1.141, -0.011, 10.459], [-5.777, 0.003, 10.423], [-10.418, 0.009, 10.469], [-7.056, -2.016, 10.638], [-11.682, -2.013, 10.647], [-8.197, -6.417, 10.657], [-5.884, 2.372, 10.639], [-2.407, -2.023, 10.653], [-8.038, -2.919, 12.106], [-12.655, -2.907, 12.096], [-9.168, -7.329, 12.106], [-6.861, 1.455, 12.127], [-3.405, -2.903, 12.123], [-8.148, -0.536, 12.21], [-4.673, -4.929, 12.207], [-9.269, -4.956, 12.261], [-13.896, -4.952, 12.22], [-3.506, -0.548, 12.155], [-5.806, -2.273, 12.573], [-10.401, -2.288, 12.59], [-6.93, -6.708, 12.631], [-4.624, 2.117, 12.606], [-9.27, 2.11, 12.676], [-7.012, -4.284, 12.802], [-11.628, -4.272, 12.775], [-1.177, 0.081, 12.782], [-5.801, 0.067, 12.685], [-10.531, 0.113, 12.816], [-12.438, -2.367, 14.892], [-16.265, 1.832, 14.876], [-12.131, 1.795, 14.892], [-14.92, -4.855, 15.349], [-19.009, -0.578, 15.369], [-15.11, -0.898, 15.441], [-16.611, -8.722, 15.466], [-21.611, -3.481, 14.992], [-17.736, -3.441, 14.884], [-13.121, -0.388, 18.356], [-9.67, -1.072, 18.521], [-14.405, 2.863, 18.23], [-15.486, -3.31, 18.435], [-12.102, -3.91, 18.465], [-16.74, -0.068, 18.512], [-17.762, -6.314, 18.311], [-14.274, -6.869, 18.51], [-19.053, -3.014, 18.506], [-14.818, 0.919, 21.411], [-11.344, 0.431, 21.411], [-7.87, -0.057, 21.411], [-17.132, -2.01, 21.411], [-13.658, -2.498, 21.411], [-10.184, -2.986, 21.411], [-19.447, -4.938, 21.411], [-15.973, -5.426, 21.411], [-12.499, -5.914, 21.411], [-11.729, -1.684, 24.431], [-16.362, 2.22, 24.431], [-12.888, 1.732, 24.431], [-14.043, -4.613, 24.431], [-18.677, -0.708, 24.431], [-15.203, -1.196, 24.431], [-16.358, -7.541, 24.431], [-20.991, -3.636, 24.431], [-17.517, -4.124, 24.431]]}, "work_of_adhesion_is_capped": "The calculated work to part is larger than the metal's own work of cohesion, so the work of adhesion is the latter. The work to part is the interface's, and a margin of under about 0.1 J/m² doesn't settle which would break first.", "notes_on_the_results": {"warnings": ["The first layer's atoms have moved sideways against one another by 0.7 Å in rms, so that layer has turned or rearranged under the rest of the film, and the results are for that structure. In PET-MAD this placing takes 2.95 J/m² to part, against a median of 2.93 for all 16."]}, "run_times": ["search of a film's placings with PET-MAD (116 atoms): 79 s on 16 vCPUs (AMD EPYC).", "r²SCAN+rVV10 relaxation of a slab, 5 runs (36 to 116 atoms): 58 to 1,380 s each on 16 vCPUs (AMD EPYC, Intel Xeon)."]}